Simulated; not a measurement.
{"formula": "PrMn2Si2", "space_group": "I4/mmm", "property": "surface energy and work function", "of": {"face": "(1 0 1)", "terminations": ["Pr, with Mn at 0.96 Å beneath it as cut", "Mn, with Si at 0.51 Å beneath it as cut"]}, "method": {"name": "r²SCAN on a slab", "program": "our DFT code", "known_error": "In our r²SCAN tests on four faces of Fe and Ni, work functions were 0.25 to 1.0 eV too low, and Fe's mean surface energy matched measurement; other magnets' are untested."}, "notes": ["The slab was started in the crystal's magnetic order, and no other was tried at the face.", "The surface stress is rough: in our test on one face of a metal, it went from 0.8 to 1.9 N/m with the mesh and the thickness.", "The moments are sizes, for each element's outermost atoms, however deep those lie. Each is within a sphere whose radius is about 0.4 of its atom's shortest bond, so a change in that bond at the face changes the value by that alone.", "The cut breaks 17.1 Pr–Mn (3.34 Å), 17.1 Pr–Si (3.18 Å), 8.6 Mn–Mn (2.93 Å) and 8.6 Mn–Si (2.49 Å) bonds per nm², for the two new faces together.", "The slab's two sides differ, so its energy and stress are their means, and any pair of numbers is in the order of the terminations.", "The slab is bare and stoichiometric. A learned potential (PET-OMat) chose its cut and starting positions, from which r²SCAN relaxed it, with its middle held. A reconstruction may have been missed, and no other thickness was tried.", "The remaining notes are on the crystal's structure and ground state.", "Pr is calculated as trivalent, with its 4f electrons held in the core, so their moment and levels are left out. Its PAW file is pslibrary's, regenerated with an added f projector that was set by agreement with VASP.", "r²SCAN can give a metal moments that are too large, or that the real one lacks, and can choose the wrong order.", "r²SCAN's large moments on Mn made several metals' volumes over 5% too large in our tests."], "caution": "The crystal's structure or ground state is in some doubt; see the notes after the results.", "structure": {"cell": {"a": 4.149, "c": 10.482}, "sites": [["Pr", "2a", 0, 0, 0], ["Mn", "4d", 0, 0.5, 0.25], ["Si", "4e", 0, 0, 0.382]], "relaxed_in": "r²SCAN", "starting_structure": "a measured one from the Crystallography Open Database", "slab": {"atoms": 15, "thickness_A": 11.6, "surface_cell": {"a": 4.15, "b": 6.01, "gamma": 110.2}}}, "values": {"mean_surface_energy_J_per_m2": 1.63, "work_function_eV": [2.66, 4.13], "mean_tensile_surface_stress_averaged_over_directions_N_per_m": 0.5, "outer_atoms_move_out_from_slab_middle_A": [{"Pr": -0.17}, {"Mn": -0.14}], "moment_within_spheres_of_topmost_atoms_μB": [{"Mn": 3.59}, {"Mn": 3.87}], "their_moment_within_spheres_in_the_crystal_μB": [{"Mn": 3.46}, {"Mn": 3.46}]}, "ground_state": {"method": "r²SCAN", "program": "our DFT code", "energy_above_hull_meV_per_atom": 0, "magnetic_order_without_4f_moments": "antiferromagnetic"}, "notes_on_the_results": {"notes": ["Another cut of this face gives 1.63 J/m².", "The remaining notes are on the crystal's structure and ground state.", "Its volume ends 6% larger than in the measured structure from which it began, which is beyond the usual error."]}, "run_times": {"this_property": ["The learned potential PET-OMat, first guess at the structure, which DFT may not use (5 atoms): 17 s on 4 vCPUs (AMD EPYC).", "The learned potential PET-OMat, screening and relaxations of candidate slabs, 3 runs (at most 96 atoms): from 31 s (1 face) to 2.1 min (13 faces) on 16 vCPUs (AMD EPYC), summing to 3.6 min.", "Our DFT code, r²SCAN relaxation in a fixed cell, 5 runs (spin-polarised, cell with vacuum): from 21 s (10 atoms, 81 k-points, 4 steps) to 2.1 min (30 atoms, 36 k-points, 5 steps) on 16 vCPUs (AMD EPYC), summing to 5.1 min.", "Our DFT code, r²SCAN single point, 10 runs (spin-polarised): from 29 s (10 atoms, 196 k-points, cell with vacuum) to 1.9 min (30 atoms, 70 k-points, cell with vacuum) on 16 vCPUs (AMD EPYC), summing to 9.7 min.", "Together these used 4.9 vCPU-hours.", "These runs were for 5 cuts of its faces together."]}}